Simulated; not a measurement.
{"series": "RhH(CO)2*, on the clean faces of conductors", "what_changes": "the face", "about": "These values are gathered from the members' own records, and the series may have further members that aren't given here. A pair of members is compared in the methods that have both. The methods disagree on it if two put it in opposite orders, each by more than any stated margin, and it's otherwise too close to tell if one is within that margin. Signs are counted likewise. A percentage is null where the mean size is within the margin. Agreement between methods doesn't show that they're right.", "quantities": [{"quantity": "the energy of Rh(solid) + 2 CH4(g) + 2 H2O(g) → RhH(CO)2* + 5.5 H2(g), in eV", "methods_and_checks": ["Plane-wave PAW DFT. rev-vdW-DF2 made the structures and vibrations, from starts that learned potentials proposed, and r²SCAN+rVV10, optB88-vdW and RPBE are single points on those structures. optB88-vdW is close kin to rev-vdW-DF2, so their agreement shows little, and RPBE has no dispersion, so it binds large fragments too weakly. A star marks what is adsorbed. Each fragment is alone in its cell on a clean face, where a film that grows is crowded and rough. Energies are electronic, with no zero-point energy unless they say so. Against 9 binding energies of H, O and small molecules on Ru, Rh and Ir, derived from measurements, the mean absolute error was 0.33 eV (29% of the mean size) in rev-vdW-DF2, 0.49 (43%) in r²SCAN+rVV10, 0.33 (29%) in optB88-vdW and 0.29 (25%) in RPBE. In rev-vdW-DF2, all of them were too strong. RPBE's error is mostly that of NH₃ and two alkanes, which it binds too weakly or not at all. In rev-vdW-DF2, 7 differences between them of over 0.2 eV (0.61 on average) were 25% off, and 100% had the right sign. So rev-vdW-DF2 missed our pass mark (0.2 eV and 25%, with differences under 50% off and 85% right in sign). Trends between faces are barely tested. No measured case had a halogen, a precursor or a large ligand, or was on Mo or a compound. In all 26 whole reactions that were checked against tabulated enthalpies (of metal halides, carbonyls and RuO₄), all four methods put the way from the gaseous precursor to the film too far uphill, by a mean 1.6 to 1.9 eV a molecule (47% to 57% of the mean size). Their spread doesn't show this error, and how it's shared among the steps is unknown."], "members": [{"member": "Rh(111)", "note": "It has a ligand that touches its Rh only by another atom than the usual C, which is 2.62 Å away.", "rev-vdW-DF2": 2.15, "r²SCAN+rVV10": 2.25, "optB88-vdW": 2.06, "RPBE": 3.13}, {"member": "RhAl(110)", "rev-vdW-DF2": 2.18, "r²SCAN+rVV10": 2.5, "optB88-vdW": 2.02, "RPBE": 2.76}], "agreement": {"margin": 0.05, "all methods but RPBE": {"on_each_member's_sign": {"agree": 2, "disagree": 0}, "on_each_pair's_order": {"agree": 0, "disagree": 0, "too_close_to_tell": 1}}, "all methods": {"on_each_member's_sign": {"agree": 2, "disagree": 0}, "on_each_pair's_order": {"agree": 0, "disagree": 1}}, "r²SCAN+rVV10 against rev-vdW-DF2": {"on_each_member's_sign": {"agree": 2, "disagree": 0}, "on_each_pair's_order": {"agree": 0, "disagree": 0, "too_close_to_tell": 1}, "mean_difference": 0.21, "mean_absolute_difference_as_percent_of_the_mean_size": 9.7, "mean_absolute_difference_in_changes_between_members_as_percent_of_their_mean_size": null}, "optB88-vdW against rev-vdW-DF2": {"on_each_member's_sign": {"agree": 2, "disagree": 0}, "on_each_pair's_order": {"agree": 0, "disagree": 0, "too_close_to_tell": 1}, "mean_difference": -0.125, "mean_absolute_difference_as_percent_of_the_mean_size": 5.8, "mean_absolute_difference_in_changes_between_members_as_percent_of_their_mean_size": null}, "RPBE against rev-vdW-DF2": {"on_each_member's_sign": {"agree": 2, "disagree": 0}, "on_each_pair's_order": {"agree": 0, "disagree": 0, "too_close_to_tell": 1}, "mean_difference": 0.78, "mean_absolute_difference_as_percent_of_the_mean_size": 36.0, "mean_absolute_difference_in_changes_between_members_as_percent_of_their_mean_size": null}}}]}